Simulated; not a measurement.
{"title": "A matched pair for the selective deposition of Ir: Ir(MeCp)(chd), with BuSH as the inhibitor, on Cu(111) and on SiOCH", "precursor": "Ir(MeCp)(chd) [(1,3-cyclohexadiene)(methylcyclopentadienyl)iridium]", "inhibitor": "BuSH [butanethiol]", "co-reactant": "H₂ [hydrogen]", "series": ["Selective deposition: each precursor, after BuSH [butanethiol], on two surfaces. The first is bare Cu(111), and the second is methylated amorphous SiO₂ (a model of SiOCH), with 2.8 Si–CH₃ and 1.4 OH per nm²"], "method": "Plane-wave PAW DFT, on periodic slabs. Learned potentials quenched any glass and proposed the poses and paths, and r²SCAN+rVV10 refined the lowest, so it gives the structures, bond lengths and charges. The other functionals' energies are single points on those structures, with hybrids only where the slab has a gap. A lower pose or path may exist, and only a few sorts of first reaction were searched. On a layer those were up to three sorts at what is left of the surface, and one attack on the inhibitor.", "known_errors": "Such calculations failed our test of whether they predict a measured selectivity. A kinetic rule, which we fixed beforehand, turned their energies into a call of growth on one surface, on the other, or with no selectivity. It was right for 22 of 50 published cases (44%), where always saying “no selectivity” is right for 25. Of the 25 selective cases it got 6 and had 3 backwards, and it called 9 of the other 25 selective. Where all the functionals agreed it was right for 19 of 38. On 24 further cases it got 11, as does that same guess. This tests the slabs, the energies and that rule together, and says nothing of any one energy's accuracy. The simpler comparisons of rates that are given here weren't tested themselves, and neither they nor the methods' agreement should be read as a forecast of whether or where a film grows. Each surface is one small, ideal patch, which is taken to stay as it is. A rate is that of the most reactive site that was found, however scarce, so a face with few such sites can seem as reactive as one with many. Steps, grain boundaries, dirt, later reactions, the precursor's decomposition in the gas and the growth of nuclei are left out, so a ratio of first steps' rates isn't a film's selectivity. This method's transition states missed our check against measurements: r²SCAN+rVV10 put 18 of 19, mostly of small molecules on silicon and metals, lower against the gas than experiments do, and was off by 0.38 eV on average (76% of their mean size, or 3.7 decades in a rate at 250 °C), and rev-vdW-DF2 by 0.30 eV (59%). A second check judged r²SCAN+rVV10's mean errors by pass marks that we fixed beforehand. Its measurements are mostly of small molecules, and its desorptions mostly of weakly bound ones, near 200 K. The 55 free-energy barriers to desorption from metals were 22% off, mostly too high, which passes, but is no better than guessing one value for all (rev-vdW-DF2 was 30% off, mostly too low, and misses). Without Au and Ag r²SCAN+rVV10's error is 32%, which would miss. The 31 on bare oxides and graphite were 18% off, which passes (rev-vdW-DF2 was 29% off, and misses). The 20 prefactors of desorption were 1.5 decades off, mostly too high, which only just passes, but is no better than guessing one value for all. The 16 free-energy barriers to a first reaction on metals were 26% off, mostly too low, which misses (rev-vdW-DF2 was 26% off, mostly too low, and misses). The 14 free-energy barriers to a layer's decomposition on metals were 51% off, mostly too high, which misses, and is no better than guessing one value for all (rev-vdW-DF2 was 50% off, and misses). The worst was four times too high, in a perfect layer that left its fragments no free site, and 3 more layers gave no value. The 10 chances that a precursor reacts at a collision were 4.2 decades off, too high in 8, which misses, and is no better than guessing one value for all (rev-vdW-DF2 was 4.0 decades off, too high in 8, and misses). About half of those references are our estimates from the dose that saturates a face, whereas the calculation is for its best site. The 12 chances that H₂ or CH₄ reacts at a collision with a metal were 1.6 decades off, too high in 12, which passes (rev-vdW-DF2 was 1.0 decades off, too high in 10, and passes). The 43 full layers' densities were 27% off, which misses. On metals the outcome was right for 42 of 43 molecules that react on heating, and 18 of 27 that leave whole, which misses. Another 5 of its slowest cases hadn't ended. No rate was checked for a precursor of Mo, Ru or Hf, on a native oxide, or for any precursor on a layer. The SiOCH slab may not be in its lowest form. ", "definitions": "Energies are electronic ones, in eV, with no zero-point term. A binding energy, a top and a reaction energy count from the surface and the molecule apart, and are negative where they lie lower. A reaction's top is its highest saddle, or what stands in for one, and its products may lie higher still. Its barrier is that top above the whole molecule's bound state, as it's given. No barrier was searched between that state and the gas or a path's start, so the desorption barrier is taken as the binding's size. A reaction's values are those of the site where its path was followed, and its product may lie lower at another. A table of the fastest reaction's rates takes each method's own fastest at each temperature. But on a layer each reaction's way in from the gas was followed too, and gives the top where it's the harder step. A layer's loss counts from the intact layer, with any co-reactant apart. It's that of one of the better-held molecules, so a weaker one may go sooner, and the last ones later. A method that has no value for it is given r²SCAN+rVV10's in the fates. Those and the uptakes are a freshly dosed layer's, before any co-reactant. A star marks what is bound to the surface, and ·H a molecule or ligand that has taken up a hydrogen.", "rates": {"about": "Rates are by transition-state theory, from each named method's energies on r²SCAN+rVV10's structures, with a value for each temperature. The spread is the range of the methods' logarithms. rev-vdW-DF2 and optB88-vdW are close kin, so their agreement shows little. Gases are ideal, with their translation, rigid rotation, symmetry number and spin. Calculated vibrations are r²SCAN+rVV10's harmonic ones, of the whole molecule and of the surface's light atoms that it engages. A small imaginary one counts as real, and any under 50 cm⁻¹ is raised to that. Estimated vibrations come from a rule of ours, which turns a gas's rigid motions into soft vibrations and is fitted to calculated ones, so their prefactors are only typical ones. On 919 calculated states, most of them outside that fit, it misses the free energy's thermal part by 12% on average (about 13-fold in a rate at 280 °C), and by far more with bulky ligands, so it's shifted to match a like calculated state where there is one. For a bulky precursor that is bonded or reacting on an insulator's layer, that shift instead comes from fits of ours to how tightly its structure is held, made on about 4,000 calculated states. With each face left out in turn, they miss those states' thermal part by 5% on average (about threefold in a rate at 250 °C). They're less sure in the most crowded states, and at a top that is no saddle. On a conductor's layer the same fits are used, and are less sure, since they were made on insulators. They're corrected there by half of their mean miss on the clean face, for that precursor or else for others. Every site is taken to cover 0.2 nm², to match the calculated one, to ignore its neighbours and to trap each molecule that strikes it while it's empty. Desorption follows from that by detailed balance. “At once” marks a constant over kT/h, about 10¹³ s⁻¹, where this theory fails and no spread is given. A reaction's rate is how fast an unreacted site is converted for good, if that were its only reaction. A product can fall back until its by-product leaves, or until a further step uses it up, which is assumed to take a second. Only the time that a site spends unreacted is counted, so a rate can exceed that step's. A layer's group that leaves as a molecule counts as lost only once it's in the gas. An H atom that splits off an arriving molecule on a metal is assumed not to return. The rate includes the wait for a molecule, so it can't exceed the collisions, and methods that all reach that limit may still differ on the barrier. Tunnelling, other conformers and a weakly bound molecule's free gliding are left out, so the spread isn't the whole error. These are single steps on an ideal face, and not rates of growth.", "celsius": [150, 250, 350], "pressures_Pa": {"precursor": 10, "inhibitor": 100, "co-reactant": 100}}, "surfaces": {"Cu(111)": {"is": "bare Cu(111)", "work_function_eV": {"r²SCAN+rVV10": 4.93}}, "SiOCH": {"is": "methylated amorphous SiO₂ (a model of SiOCH), with 2.8 Si–CH₃ and 1.4 OH per nm²", "note": "This is one patch of 1.5 nm² of one glass, whose sites differ from each other and from other patches'. It has strained small rings, and hollows about 5 Å deep. Its methyls are all on top, where a real low-k film also has them inside, and often pores.", "slab's_band_edges_from_the_vacuum_eV": {"r²SCAN+rVV10": {"highest_filled": -7.73, "lowest_empty": -1.43}, "HSE06-D3(BJ)": {"highest_filled": -8.57, "lowest_empty": -1.24}}}}, "precursor_on_the_clean_surfaces": {"Cu(111)": {"cell": "0.88 nm², 64 atoms before the gas, 4×4 k-points and 570 eV", "whole_molecule": {"shortest_distances_Å": {"its C to the face's Cu": 2.74}, "bader_charge_of_the_bound_molecule_e": 0.03, "binding_energy_eV": {"r²SCAN+rVV10": -0.92, "rev-vdW-DF2": -0.67, "optB88-vdW": -0.82, "spread": "0.25 eV (27%)"}, "vibrations": "calculated", "desorption": {"log10_prefactor_per_second_at_250_C": 17.2, "log10_rate_constant_per_second": {"r²SCAN+rVV10": [7.3, 9.2, 10.5], "rev-vdW-DF2": [10.3, 11.7, 12.6], "optB88-vdW": [8.5, 10.2, 11.3], "spread": [3.0, 2.5, 2.1]}}}, "fastest_reaction_by_r²SCAN+rVV10_at_250_C": {"equation": "Ir(MeCp)(chd) → Ir(chd)* + MeCp*", "doubts": ["Some of these results are doubtful; see the notes after them."], "sort": "scission of its Ir–MeCp bond", "lengths_at_its_top_Å": {"Ir–C, parting": 2.44}, "bader_charge_of_the_gas's_atoms_at_its_end_e": -0.49, "reaction_energy_eV": {"r²SCAN+rVV10": -1.58, "rev-vdW-DF2": -0.97, "optB88-vdW": -1.16, "spread": "0.61 eV (39%)"}, "vibrations": "calculated", "log10_prefactor_per_second_at_250_C": 12.7, "notes_on_the_results": {"doubts": ["Its reaction energy is that of a lower form of the product, to which no way was calculated."]}}, "other_reactions": [{"equation": "Ir(MeCp)(chd) → Ir(MeCp)* + chd*", "r²SCAN+rVV10": {"reaction_energy_eV": -1.0}, "notes_on_the_results": {"doubts": ["At 250 °C its product mostly falls back."]}}, {"equation": "Ir(MeCp)(chd) → C₁₂H₁₄Ir* + H*, by C–H scission", "doubts": ["Some of these results are doubtful; see the notes after them."], "r²SCAN+rVV10": {"reaction_energy_eV": -0.84}, "notes_on_the_results": {"doubts": ["Its reaction energy is that of a lower form of the product, to which no way was calculated."]}}]}}, "inhibitor_on_the_clean_surfaces": {"Cu(111)": {"cell": "0.88 nm², 64 atoms before the gas, 4×4 k-points and 510 eV", "whole_molecule": {"shortest_distances_Å": {"its S to the face's Cu": 2.34}, "bader_charge_of_the_bound_molecule_e": 0.05, "binding_energy_eV": {"r²SCAN+rVV10": -1.14, "rev-vdW-DF2": -0.9, "optB88-vdW": -1.0, "spread": "0.24 eV (21%)"}, "vibrations": "calculated", "desorption": {"log10_prefactor_per_second_at_250_C": 17.3, "log10_rate_constant_per_second": {"r²SCAN+rVV10": [4.6, 7.0, 8.7], "rev-vdW-DF2": [7.4, 9.3, 10.6], "optB88-vdW": [6.3, 8.4, 9.9], "spread": [2.8, 2.3, 1.9]}}}, "fastest_reaction_by_r²SCAN+rVV10_at_250_C": {"equation": "BuSH → SBu* + H*, by S–H scission", "doubts": ["Some of these results are doubtful; see the notes after them."], "sort": "scission of its S–H bond", "lengths_at_its_top_Å": {"S–H, parting": 1.67}, "bader_charge_of_the_gas's_atoms_at_its_end_e": -0.68, "reaction_energy_eV": {"r²SCAN+rVV10": -1.89, "rev-vdW-DF2": -1.42, "optB88-vdW": -1.44, "spread": "0.47 eV (25%)"}, "vibrations": "calculated", "log10_prefactor_per_second_at_250_C": 13.1, "notes_on_the_results": {"doubts": ["Its reaction energy is that of a lower form of the product, to which no way was calculated."]}}, "other_reactions": [{"equation": "BuSH → SH* + C₄H₉*", "doubts": ["Some of these results are doubtful; see the notes after them."], "r²SCAN+rVV10": {"reaction_energy_eV": -1.34}, "notes_on_the_results": {"doubts": ["At 250 °C its product mostly falls back.", "Its reaction energy is that of a lower form of the product, to which no way was calculated."]}}]}, "SiOCH": {"cell": "1.45 nm², 109 atoms before the gas, 1×1 k-points and 540 eV", "whole_molecule": {"shortest_distances_Å": {"its S to the face's H": 2.22, "its H to the face's O": 2.27}, "bader_charge_of_the_bound_molecule_e": 0.06, "binding_energy_eV": {"r²SCAN+rVV10": -0.76, "rev-vdW-DF2": -0.75, "optB88-vdW": -0.96, "HSE06-D3(BJ)": -0.87, "ωB97M-V": -0.77, "spread": "0.21 eV (28%)"}, "vibrations": "calculated", "desorption": {"log10_prefactor_per_second_at_250_C": 16.9, "log10_rate_constant_per_second": {"r²SCAN+rVV10": [9.3, 10.8, 11.7], "rev-vdW-DF2": [9.4, 10.8, 11.8], "optB88-vdW": [6.8, 8.8, 10.1], "HSE06-D3(BJ)": [7.9, 9.6, 10.8], "ωB97M-V": [9.1, 10.6, 11.6], "spread": [2.6, 2.0, 1.7]}}}, "fastest_reaction_by_r²SCAN+rVV10_at_250_C": {"equation": "OH* + BuSH → SBu* + H₂O", "sort": "condensation of its S–H with the face's O–H group", "lengths_at_its_top_Å": {"S–H, parting": 1.76, "Si–O, parting": 1.8, "H–O, forming": 1.11, "Si–S, forming": 2.4}, "reaction_energy_with_the_by_product_in_the_gas_eV": {"r²SCAN+rVV10": 0.29, "rev-vdW-DF2": 0.25, "optB88-vdW": 0.14, "HSE06-D3(BJ)": 0.13, "ωB97M-V": 0.24, "spread": "0.16 eV (55%)"}, "desorption_barrier_of_the_by_product_eV": {"r²SCAN+rVV10": 0.32, "rev-vdW-DF2": 0.26, "optB88-vdW": 0.31, "HSE06-D3(BJ)": 0.26, "ωB97M-V": 0.28, "spread": "0.06 eV (19%)"}, "vibrations": "calculated and estimated", "log10_prefactor_per_second_at_250_C": 11.5}, "other_reactions": [{"equation": "BuSH → SBu* + H*, by S–H scission, opening one of the face's Si–O bonds", "r²SCAN+rVV10": {"reaction_energy_eV": -0.4}, "notes_on_the_results": {"doubts": ["At 250 °C its product mostly falls back."]}}]}}, "inhibitor_layers": {"Cu(111)": {"form": "a layer of C₄H₉S from BuSH, held by S–Cu bonds (BuSH → C₄H₉S* + ½ H₂)", "molecules_in_the_cell": 9, "molecules_per_nm2": 6.1, "height_Å": 7.9, "bonds_to_the_face": {"S–Cu": {"for_each_molecule": 3.0, "mean_Å": 2.31}}, "share_of_the_face_hidden_from_above": 0.97, "widest_opening_from_above_Å": 0.4, "widest_opening_with_one_missing_Å": 2.2, "energy_of_adding_the_first_eV": {"r²SCAN+rVV10": -1.59, "rev-vdW-DF2": -1.2, "optB88-vdW": -1.23, "spread": "0.39 eV (25%)"}, "loss_by_heat": {"equation": "C₄H₉S* → C₄H₉* + S*", "doubts": ["Some of these results are doubtful; see the notes after them."], "reaction_energy_eV": {"r²SCAN+rVV10": 1.39, "rev-vdW-DF2": 1.29, "optB88-vdW": 1.25, "spread": "0.14 eV (10%)"}, "vibrations": "calculated and estimated", "log10_rate_of_crossing_its_top_per_molecule_per_second": {"r²SCAN+rVV10": [-5.1, -1.6, 0.7], "rev-vdW-DF2": [-3.7, -0.5, 1.7], "optB88-vdW": [-3.4, -0.3, 1.9], "spread": [1.7, 1.3, 1.2]}, "notes_on_the_results": {"doubts": ["By r²SCAN+rVV10 at 250 °C its product mostly falls back, so its rate of crossing is an upper limit on its decomposing by this path.", "In C₄H₉S* → C₄H₉* + S* nothing was followed to the gas. Its products lie where the path ended, which may be far above their lowest places. So the molecule may decompose nearly as fast as it crosses that top."]}}, "loss_by_H₂": {"equation": "C₄H₉S* + H₂ → BuSH + H*", "reaction_energy_with_the_by_product_in_the_gas_eV": {"r²SCAN+rVV10": 1.69, "rev-vdW-DF2": 1.47, "optB88-vdW": 1.7, "spread": "0.23 eV (14%)"}, "the_same_with_the_product_settled_to_a_lower_form_which_the_rates_do_not_use_eV": {"r²SCAN+rVV10": 1.4, "rev-vdW-DF2": 1.22, "optB88-vdW": 1.45, "spread": "0.23 eV (16%)"}, "vibrations": "calculated", "notes_on_the_results": {"doubts": ["This is of H₂'s binding. No bound state of the whole molecule was found."]}}}, "SiOCH": {"no_layer": "No layer was built, since by r²SCAN+rVV10 the whole molecule leaves within a second even at 100 °C, and no reaction that was found would leave a lasting product within an hour at 1 kPa and up to 400 °C."}}, "precursor_on_a_full_layer": {"Cu(111)": {"note": "These take the layer as given, though r²SCAN+rVV10 doesn't show it to stay at 350 °C.", "cell": "1.48 nm², with 234 atoms in the slab and its layer, 2×2 k-points and a cutoff of 570 eV", "not_searched": ["The clean face's reaction Ir(MeCp)(chd) → Ir(MeCp)* + chd* wasn't searched here."], "whole_molecule": {"shortest_distances_Å": {"its H to an inhibitor's H": 2.23}, "height_of_its_Ir_above_the_undisturbed_layer's_highest_heavy_atom_Å": 4.2, "bader_charge_of_the_bound_molecule_e": 0.0, "binding_energy_eV": {"r²SCAN+rVV10": -0.45, "rev-vdW-DF2": -0.43, "optB88-vdW": -0.66, "spread": "0.23 eV (51%)"}, "vibrations": "estimated", "desorption": {"log10_rate_constant_per_second": {"r²SCAN+rVV10": ["at once", "at once", "at once"], "rev-vdW-DF2": ["at once", "at once", "at once"], "optB88-vdW": [11.8, 13.0, "at once"]}}}}}, "comparison": {"about": "These are calculated steps on ideal slabs, and no forecast of whether or where a film grows, even where the methods agree. A rule that we built on such steps called 22 of 50 published cases of selective deposition rightly (44%), where always saying “no selectivity” gets 25. What follows comes from the same states as the rates above. The precursor's uptake is how often an empty site gains it for at least a second. Where the bound molecule stays that long, every collision is assumed to count, less any that a calculated saddle before that state turns back. Otherwise it's the collisions times the chance of its likeliest reaction that leaves its central atom there. It has a range where a product can fall back or carry that atom off, or where the whole molecule, if it ignored its neighbours, would fill most sites but leaves within a second, as the further step that uses that state up takes a second or no time. Where r²SCAN+rVV10 has a by-product leave within that second, its calculated exit is the further step, and gives no range. By our own criterion the inhibitor stays where a lone molecule takes the layer's form within 100 s at 100 Pa, and then can't return to the gas within a second. A form that loses an H to a metal, or an acidic one to a bare metallic nitride's N or a metal's adsorbed O (whose hop to the metal is assumed), stays instead unless it's over 0.2 eV uphill in free energy, with that H adsorbed or gone as H₂ at 0.1 Pa, and always where we lack the H's energy. The layer is then taken to be complete, unless heat removes one of its molecules, or takes one over the top of a scission on a metal (other than a β hydrogen's), within a second, which may only thin it, and the precursor then has no rate. Nor has it where a form that wouldn't last crosses such a top, or loses one of two fragments other than H, sooner than it returns to the gas. Otherwise, where no form stays the surface is taken to be clean, though a few molecules may still break there, and where only another form does, whose layer wasn't calculated, the precursor has no rate. A layer is full by our own cut-off on what a further molecule gains, and a missing molecule's site is as it was before the inhibitor came. Further bonds, cross-links and reactions of a molecule's leftover ligands are left out, and only a few sorts of loss were searched. A form that has given off a by-product is assumed not to return, though on a hydroxylated oxide it might, by taking a neighbouring OH's proton.", "the_inhibitor's_fate": {"Cu(111)": {"r²SCAN+rVV10": ["stays", "stays", "may decompose"], "rev-vdW-DF2": ["stays", "stays", "may decompose"], "optB88-vdW": ["stays", "stays", "thins or decomposes"]}, "SiOCH": {"r²SCAN+rVV10": ["reacts too slowly to stay", "reacts too slowly to stay", "reacts too slowly to stay"], "rev-vdW-DF2": ["reacts too slowly to stay", "reacts too slowly to stay", "reacts too slowly to stay"], "optB88-vdW": ["reacts too slowly to stay", "reacts too slowly to stay", "reacts too slowly to stay"], "HSE06-D3(BJ)": ["reacts too slowly to stay", "reacts too slowly to stay", "reacts too slowly to stay"], "ωB97M-V": ["reacts too slowly to stay", "reacts too slowly to stay", "reacts too slowly to stay"]}}, "log10_of_the_precursor's_uptake_on_Cu(111)_over_that_on_SiOCH": {"without the inhibitor": {"r²SCAN+rVV10": [10.3, 8.8, 6.6], "rev-vdW-DF2": [7.4, 4.4, 3.5], "optB88-vdW": [5.9, 3.9, "1.7 to 3.5"], "spread": [4.4, 4.9, 4.9]}}, "at_250_C": {"the inhibitor": "By r²SCAN+rVV10, on Cu(111) the inhibitor stays, and on SiOCH it reacts too slowly to stay. On Cu(111) heat breaks up a better-held molecule of the layer in very roughly 10^2 s (C₄H₉S* → C₄H₉* + S*, +1.4 eV), though its fragments lie so high, where its path ended, that they would nearly always rejoin. What that leaves can differ from the calculated gap.", "without the inhibitor": "By r²SCAN+rVV10, on Cu(111) the precursor is taken up by reacting (Ir(MeCp)(chd) → Ir(chd)* + MeCp*), at about 10^0 s⁻¹. On SiOCH the precursor is taken up by reacting (O–H* + Ir(MeCp)(chd) → O–Ir(chd)* + MeCpH), at about 10^-9 s⁻¹. On SiOCH that reaction may have an easier way than the one that is given, so the rate may be too low. Its calculated uptake is at least tenfold faster on Cu(111) by all 3 methods. It's under 10^-4 s⁻¹ on both by rev-vdW-DF2."}}, "run_times": {"about": "Measured hours of all the calculations that this pair draws on, most of which other records share. A card is a GPU.", "programs": ["dft", "dft", "PET-MAD-S 1.6.0", "dft-python", "simple-dftd3 1.7"], "r²SCAN+rVV10": {"core_hours": 2120.73}, "rev-vdW-DF2": {"core_hours": 249.24}, "optB88-vdW": {"core_hours": 246.56}, "HSE06-D3(BJ)": {"core_hours": 16.98, "card_hours": 0.04}, "ωB97M-V": {"core_hours": 54.55, "card_hours": 0.08}, "searches, and other runs": {"core_hours": 952.64, "card_hours": 0.26}}}